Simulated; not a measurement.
{"formula": "KNa2TiF6", "space_group": "P1", "property": "band gap", "method": {"name": "HSE06, without phonons or spin–orbit coupling", "program": "dft", "known_error": "In our tests on 44 magnetic insulators of 3d metals, HSE06 missed the measured gap, mostly an edge of absorption, by 0.7 eV on average, and was usually too wide."}, "notes": ["Excitations within a partly filled d shell can absorb light far below this gap.", "Coordinates of k are in the reciprocal axes of the conventional cell.", "The remaining notes are on the crystal's structure and ground state.", "r²SCAN+U can choose the wrong magnetic order, or give one to a crystal that really has none.", "A U can give moments to a compound with one d electron that really has none, as it does the metal SrVO₃, and VO₂, whose ions really pair.", "With a U, an order of the d orbitals can distort a crystal far more than it really does."], "caution": "The crystal's structure or ground state is in some doubt; see the notes after the results.", "structure": {"cell": {"a": 5.747, "b": 5.771, "c": 6.089, "alpha": 61.83, "beta": 89.45, "gamma": 60.27}, "sites": [["K", "1a", 0, 0, 0], ["Na", "1a", 0.276, 0.441, 0.8351], ["Na", "1a", 0.7893, 0.4246, 0.377], ["Ti", "1a", 0.4827, 0.038, 0.4439], ["F", "1a", 0.1167, 0.4502, 0.1997], ["F", "1a", 0.2521, 0.9092, 0.635], ["F", "1a", 0.4376, 0.9239, 0.1911], ["F", "1a", 0.562, 0.2026, 0.6408], ["F", "1a", 0.6457, 0.2376, 0.2033], ["F", "1a", 0.8417, 0.6018, 0.645]], "relaxed_in": "r²SCAN+U (U = 1.4 eV on Ti)", "starting_structure": "a calculated one from the Alexandria database"}, "values": {"band_gap_eV": 3.4, "gap_type": "direct", "valence_top_at": "zone-boundary point k = (0.5, 0, 0)", "conduction_bottom_at": "zone-boundary point k = (0.5, 0, 0)", "least_direct_gap_eV": 3.4, "sizes_of_the_largest_moments_within_atomic_spheres_μB": {"Ti": 0.72}}, "ground_state": {"method": "r²SCAN+U", "program": "dft", "energy_above_hull_meV_per_atom": 45, "band_gap_eV": 2.1, "magnetic_order": "ferromagnetic", "kind_of_order_is_decided_in_this_method": false}, "notes_on_the_results": {"notes": ["Both edges belong to the majority spin.", "The remaining notes are on the crystal's structure and ground state.", "The crystal's relaxation began in space group R3 with 10 atoms in the primitive cell, and didn't keep that symmetry.", "The magnetic order is undecided, since the lowest states are too close to rank with confidence."]}, "run_times": {"this_property": ["HSE06 single point with band energies (10 atoms, 60 k-points, bands at 7 k-points, spin-polarised): 67 s on 16 vCPUs (Intel Xeon)."]}}